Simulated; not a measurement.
{"fragment": "RhF6", "formula": "RhF6", "covered_by": "Al*, 16 in the cell, or 15.8 a nm²", "face": "RhAl(110)", "about": "Part of a network of reactions for the thermal atomic layer deposition of RhAl on itself. The slab was cut from the crystal at rev-vdW-DF2's lattice (a = 2.990 Å), and is 6.4 Å thick, with its lowest 50% of atoms held and Al and Rh outermost. In rev-vdW-DF2 it had the lowest surface energy of 8 endings of 5 low-index faces that aren't polar, each in its smallest cell, at chemical potentials midway between those of the film's equilibria with its two neighbouring solids. In rev-vdW-DF2's tests of this slab with Cl, CO and an adatom, a finer k-mesh than the energies' moved an energy of adsorption by up to 0.04 eV (2.3%), a wider cell (where the site was the same) by 0.009 eV (0.5%), and more held layers by 0.06 eV (3.7%), where the percentages are of those energies' mean size.", "method": "Plane-wave PAW DFT in our DFT code. rev-vdW-DF2 made the structures and vibrations, from starts that learned potentials proposed, and r²SCAN+rVV10, optB88-vdW and RPBE are single points on those structures. optB88-vdW is close kin to rev-vdW-DF2, so their agreement shows little. RPBE has no dispersion, so it binds large fragments too weakly, to the slab and to each other. A star marks what is adsorbed. Energies are electronic, with no zero-point energy unless they say so. PET-MAD ran with D3 dispersion. The slab is Al32Rh32, with its lowest 32 atoms held, in a cell of 1.01 nm² by 27.5 Å, with a dipole correction. Its k-mesh is 2×2 shifted for structures and 3×3 for energies, which are extrapolated from a Gaussian smearing of 0.2 eV. Each energy had a search for lower electronic states. rev-vdW-DF2's also tested for a magnet, and the other methods have spin only where it found one. In a bond or a structure the slab's atoms are marked (s) and the layer's (l), and z is from the slab's highest atom under the layer alone. Atoms count as bonded within 1.22 times the sum of their covalent radii plus 0.1 Å, and hollows of different stacking aren't told apart. The layer serves as the surface. Its atoms stay near their places in the lowest arrangement found in which all touch the slab, and none of the slab's moves by over about 1.8 Å. Each energy is taken against that layer alone. Whatever the equation names is added to the whole layer. Whether such a layer would form, or last at a process's temperature, isn't tested here.", "the_layer_alone_in_rev-vdW-DF2": {"copies_by_their_bonds": {"Al to 1 Al and 1 Rh": 4, "Al to 1 Al and 2 Rh": 4, "Al to 2 Al and 1 Rh": 4, "Al to 2 Al": 2, "Al to 2 Al and 2 Rh": 2}, "contacts_of_bonding_length_between_copies": {"Al–Al": 48}}, "known_errors": ["Against 9 binding energies of H, O and small molecules on Ru, Rh and Ir, derived from measurements, the mean absolute error was 0.33 eV (29% of the mean size) in rev-vdW-DF2, 0.49 (43%) in r²SCAN+rVV10, 0.33 (29%) in optB88-vdW and 0.29 (25%) in RPBE. In rev-vdW-DF2, all of them were too strong. RPBE's error is mostly that of NH₃ and two alkanes, which it binds too weakly or not at all. In rev-vdW-DF2, 7 differences between them of over 0.2 eV (0.61 on average) were 25% off, and 100% had the right sign. So rev-vdW-DF2 missed our pass mark (0.2 eV and 25%, with differences under 50% off and 85% right in sign). Trends between faces are barely tested. No measured case had a halogen, a precursor or a large ligand, or was on Mo or a compound.", "In all 26 whole reactions that were checked against tabulated enthalpies (of metal halides, carbonyls and RuO₄), all four methods put the way from the gaseous precursor to the film too far uphill, by a mean 1.6 to 1.9 eV a molecule (47% to 57% of the mean size). Their spread doesn't show this error, and how it's shared among the steps is unknown.", "That check is of clean faces. Among spectators only two values were checked, water's binding among O on Ru and CO's barrier to burning among O on Rh (with 0.44 of a layer, against the measured 0.5), and the mean absolute error was 0.18 eV (20% of the mean size) in rev-vdW-DF2, 0.33 (37%) in r²SCAN+rVV10, 0.18 (21%) in optB88-vdW and 0.27 (30%) in RPBE. These are too few for a pass.", "A lower arrangement may exist. A fragment that is no step's reactant has seldom had such a start.", "Of 161 random states and tops on covered faces, a search twice as long from another seed found one lower by over 0.1 eV for 29 (18%), by 1.12 eV at most, and only a higher one for 25. It found one for 1 of the 2 that had none.", "In 14 random cases with no spin in the narrower cells, VASP's r²SCAN+rVV10 gave the saddles' heights over their two ends within 0.008 eV of this program's on average (1.0% of their mean size), and 0.04 eV at worst."], "search": "The learned potential PET-MAD relaxed 112 starts, and then 96 changes to the lowest. The starts brought the free molecule down onto the layer, and as that could bond its centre to the surface, 72 more were docked. Another learned potential relaxed the lowest again, with more starts. DFT relaxed 4 of the proposed structures.", "outcome": "No minimum was found in which it and the layer both stay whole. In rev-vdW-DF2 the lowest of the starts that broke gave Rh* + 6 F*.", "run_times": ["a search for a fragment's layers with the learned potential PET-MAD (84 atoms): 952 s on 16 vCPUs (AMD EPYC).", "anneals by molecular dynamics, and relaxations with a learned potential, and not DFT (80 atoms): 127 s on one shared H100.", "relaxations with a learned potential, and not DFT, 2 runs (80 to 87 atoms): 1 to 35 s each on one shared H100.", "rev-vdW-DF2 relaxation of a slab in our DFT code, 6 runs (80 to 87 atoms): 39 to 1,619 s each on 16 vCPUs (AMD EPYC, Intel Xeon).", "rev-vdW-DF2 single point on a slab in our DFT code, with a search for lower electronic states, 3 runs (80 atoms): 32 to 377 s each on 16 vCPUs (AMD EPYC, Intel Xeon).", "a search for a fragment's poses with the learned potential PET-MAD (87 atoms): 1,590 s on 16 vCPUs (AMD EPYC).", "r²SCAN+rVV10 single point on a slab in our DFT code, with a search for lower electronic states (80 atoms): 458 s on 16 vCPUs (Intel Xeon).", "optB88-vdW single point on a slab in our DFT code, with a search for lower electronic states (80 atoms): 44 s on 16 vCPUs (AMD EPYC).", "RPBE single point on a slab in our DFT code, with a search for lower electronic states (80 atoms): 55 s on 16 vCPUs (Intel Xeon)."]}